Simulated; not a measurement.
{"formula": "Ge(SO3)2", "space_group": "P2_1/c", "property": "point defect", "of": {"defect": "N on O's site", "site": ["O", "4e", 0.2771, 0.1717, 0.9733]}, "method": {"name": "r²SCAN supercell at one k-point, searched from several starting structures in PBEsol, corrected for its size, and set against HSE06's band edges", "program": "VASP 6.6.1, with our DFT code for the band edges and the permittivity, and pydefect 0.10.1 for the correction", "known_error": "Twenty-four acceptors' levels were 0.26 eV from measured ones on average, and mostly too deep, and localised holes were up to 0.8 eV too deep; formation energies were 0.5 eV off for Schottky and Frenkel pairs, nearly all in halides, and a like calculation of neutral oxygen vacancies was 0.8 eV off."}, "notes": ["N₂ and O₂ are taken as no richer than at 1000 K and 1 bar, and all else is at 0 K.", "The remaining notes are on the crystal's structure and ground state.", "The gap in r²SCAN is typically 20 to 30% too narrow, by our tests."], "caution": "Some of these results are doubtful; see the notes after them.", "values": {"host_band_gap_eV": 5.07, "stable_charges": [1, 0, -1], "transition_levels": [{"charges": "+1/0", "above_valence_band_eV": null, "below_conduction_band_eV": null}, {"charges": "0/-1", "above_valence_band_eV": 3.01, "below_conduction_band_eV": 2.06, "kind": "hole localised at the defect"}], "formation_energy_with_fermi_level_at_valence_band_top_eV": {"+1": 1.91, "0": 2.98, "-1": 5.99}, "formation_energy_with_fermi_level_in_mid_gap_eV": 2.98, "growth_for_these_energies": {"favours_the_defect": "most", "chemical_potentials_from_elements_at_0_K_eV": {"N": -1.03, "O": -1.63}, "in_equilibrium_with": ["the phases into which the crystal would decompose, in its place", "N₂ gas at 1000 K and 1 bar", "elemental S", "solid GeO₂ from the Materials Project", "solid Ge(SO₄)₂ from our own calculations"]}, "unpaired_electrons": {"+1": 0, "0": 1, "-1": 0}, "capture_of_a_carrier": {"charge_before": 0, "captures": "electron", "zero_phonon_line_eV": 2.06, "relaxation_energy_eV": 1.31, "mean_phonon_energy_meV": 91, "huang_rhys_factor": 14.4, "classical_barrier_to_nonradiative_capture_eV": 0.11, "emission_peak_if_radiative_eV": null, "emission_width_at_300_K_eV": null}}, "structure": {"cell": {"a": 4.907, "b": 6.643, "c": 8.67, "beta": 123.88}, "sites": [["Ge", "2a", 0, 0, 0], ["S", "4e", 0.32, 0.1866, 0.8086], ["O", "4e", 0.206, 0.0934, 0.2457], ["O", "4e", 0.2771, 0.1717, 0.9733], ["O", "4e", 0.3035, 0.7152, 0.5857]], "relaxed_in": "r²SCAN", "starting_structure": "a guess, made by putting other elements into another crystal's structure, and relaxing or resizing it with learned potentials"}, "ground_state": {"method": "r²SCAN", "program": "our DFT code", "energy_above_hull_meV_per_atom": 32, "magnetic_order": "none"}, "notes_on_the_results": {"notes": ["Charges from +1 to −1 were calculated, in a supercell of 72 atoms whose images lie 9.8 Å apart. There, at one mean-value k-point, away from Γ, VASP relaxed eleven defect structures with PBEsol, and then, with r²SCAN, the best at each charge that the defect held. A relaxation stops, often at its first step in the second functional, once it is predicted to gain under 4 meV more in the first or 8 meV in the second, and that gain is counted. One that runs out of steps may have up to 50 meV left. The size correction (after Kumagai and Oba) uses a static permittivity of 6.0 to 8.7 by axis. Of three sites it is on the one that is lowest at a charge of −1, by 0.01 and 0.14 eV in PBEsol. Its other charges were started only there, and on another site its levels may differ.", "Aligned by the mean electrostatic potential, HSE06's valence-band top lies 0.72 eV below r²SCAN's, and its conduction-band bottom 0.35 eV above r²SCAN's, whose gap is 4.00 eV with the supercell's settings. Unless it is said below, a deep level stays put while those edges move, so its depth changes by that edge's shift.", "The level (+1/0) isn't settled, since if the localised hole comes out too deep, it comes out too near the valence band. The crossing (+1/−1) doesn't depend on that, and lies 2.04 eV above the valence-band top. At the level (0/−1) the hole is localised on and around one S (one with 1 N and 2 O neighbours). Its energy is taken from the orbital that it empties, in the distorted cell with that orbital filled, since r²SCAN would spread it out, and moves with the valence-band top from r²SCAN to HSE06.", "At a charge of −1, it has 1 S at 1.53 Å and 1 Ge at 1.84 Å, where O had 1 S at 1.56 Å and 1 Ge at 1.89 Å. At a charge of +1, it has 1 S at 1.42 Å and 1 Ge at 1.95 Å, where O had 1 S at 1.56 Å and 1 Ge at 1.89 Å, and one S atom has moved 0.7 Å off its site. At a charge of 0 the defect has the localised hole. 33% of its orbital is on one S, with 31% on one N and 27% in all on two O nearby. The S's bond to N, of 1.53 Å, shortens by 0.05 Å, and its 2 bonds to O, of 1.62 Å, shorten by 0.08 Å. At one N, the angle between its two bonds opens from 122° to 133°.", "These energies put the crystal 32 meV per atom above its competing phases of other formulas, so it is taken as level with them, which narrows the chemical potentials' range or fixes them.", "At a charge of 0 the defect can capture an electron from the conduction-band bottom, which frees 2.06 eV. The atoms then move, by 1.6 amu^½ Å in mass-weighted distance, and give 1.31 eV to phonons, so the emission peaks at 0.74 eV. Of that relaxation, 0.36 eV is the correction for the cell's size, mostly for the ions' polarisation beyond it. The motion and its forces are only those within the cell. By the forces that set off that motion, the phonons' mean energy is 91 meV, and so the Huang–Rhys factor is 14. That makes the band 0.82 eV wide at half its height in the cold, and 0.84 eV at 300 K. The two states' parabolas cross 0.11 eV up, which is the classical barrier to capture without light. Any error in HSE06's gap passes into these energies. Stiff modes rule the phonons' mean energy, so the Huang–Rhys factor is a lower bound. By these energies so much of what the capture frees goes to phonons that it would hardly give light, so its peak and width are only for information. The electron is taken from its band's edge, though by this method it first traps itself in this crystal, by 0.48 eV, which would lower the zero-phonon line by as much. In our tests in GaN, this method's emission peaks were 0.15 to 0.9 eV too low.", "By this method a hole also traps itself in the perfect crystal, by 1.32 eV, so no more than the rest of its depth binds it to the defect.", "These numbers aren't settled, and are only for information. Counted from the valence-band top, the runs put the level (+1/0) at 1.07 eV.", "Only the nearest neighbours are listed, so longer bonds may be left out. HSE06 often makes so wide a gap too narrow, by a few tenths of an eV or, in the widest, by over 2 eV, so levels may lie further from one edge or both than is given, and one just inside the true gap may be missed. The edges' error also passes into the formation energies of charged states, and of those with a shallow or localised carrier."]}, "run_times": {"this_property": ["Our DFT code, r²SCAN single point (18 atoms, 48 k-points): 13 s on 4 vCPUs (Intel Xeon).", "Our DFT code, HSE06 single point with band energies (18 atoms, 24 k-points, bands at 1 k-point): 39 s on 16 vCPUs (AMD EPYC).", "Our DFT code, r²SCAN single point with band energies (18 atoms, 72 k-points, bands at 4 k-points): 13 s on 4 vCPUs (AMD EPYC).", "Our DFT code, r²SCAN DFPT Γ-point phonons, permittivity and Born charges with their ground state (18 atoms, 48 k-points, further k-points of its own for the field's response): 35 s on 16 vCPUs (AMD EPYC).", "pydefect, finite-size charge corrections, 15 runs: 2 to 4 s each on 4 vCPUs, summing to 44 s.", "Its runs, timed or not, include those on the perfect crystal, and any on an element, but not those behind its hull of competing phases."]}}